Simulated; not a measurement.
{"material": "amorphous Al₅₀Si₃₉Mg₁₁ oxide", "nominal_atomic_percent": {"Al": 18.94, "Mg": 4.17, "O": 62.12, "Si": 14.77}, "how_its_cells_were_made": "The learned potential PET-MAD-S 1.6 cooled 6 melts of about 100 atoms (starting temperature 3500 to 4300 K) at 78 to 94 K/ps, with its pressure corrected to DFT's, to 45% of their starting temperature, and then to 300 K in a few ps. VASP, in r²SCAN+rVV10 without spin, then relaxed each glass's atoms and volume at 0 K. Springs kept the hot anions from pairing. So fast a quench leaves more disorder than a real glass has, and the composition may really crystallise or unmix.", "cell": "Number 1 of 6. One cell's values scatter about the glass's.", "atoms_in_the_cell": {"Al": 20, "Mg": 4, "O": 64, "Si": 15}, "structure": {"method": "A learned potential's quench, last relaxed in r²SCAN+rVV10 by our DFT code.", "cubic_cell_side_angstrom": 10.768, "positions_angstrom": {"Al": [[8.33, 9.12, 4.52], [10.76, 5.18, 7.4], [6.37, 1.0, 10.23], [3.02, 1.4, 7.73], [6.4, 9.69, 7.75], [4.7, 6.61, 1.97], [3.71, 10.35, 9.44], [9.41, 10.35, 6.76], [1.62, 1.22, 10.15], [6.05, 0.39, 5.37], [8.86, 1.89, 0.71], [8.67, 9.86, 9.7], [3.44, 4.36, 8.85], [5.23, 6.69, 7.73], [5.78, 8.61, 10.35], [0.58, 8.86, 2.28], [3.76, 9.23, 6.41], [0.56, 6.36, 4.5], [0.89, 9.51, 4.79], [4.06, 3.31, 5.85]], "Mg": [[7.89, 0.72, 3.18], [8.95, 3.18, 5.91], [6.72, 5.55, 0.76], [6.88, 4.63, 8.51]], "O": [[3.09, 2.87, 4.53], [5.43, 6.34, 3.51], [5.74, 10.34, 9.37], [2.49, 4.08, 2.21], [3.58, 7.84, 2.28], [1.83, 10.26, 9.55], [4.94, 5.28, 8.7], [2.43, 9.44, 5.43], [8.03, 4.61, 2.25], [1.65, 1.36, 6.67], [9.69, 1.33, 6.8], [5.69, 7.22, 0.62], [7.96, 7.73, 5.42], [8.17, 0.74, 10.27], [0.77, 2.4, 3.38], [3.65, 10.51, 2.22], [1.57, 7.93, 8.57], [7.96, 6.93, 1.84], [10.25, 9.28, 9.89], [4.29, 2.3, 1.68], [4.06, 9.17, 10.73], [0.92, 6.58, 6.36], [7.35, 5.23, 4.9], [3.68, 10.47, 7.67], [10.01, 5.6, 0.91], [7.76, 9.39, 2.84], [3.5, 3.12, 7.54], [7.89, 5.04, 10.09], [5.94, 3.7, 3.53], [4.82, 4.86, 5.67], [5.47, 9.56, 6.11], [10.32, 5.23, 9.06], [9.3, 5.53, 6.45], [0.76, 10.46, 3.21], [3.13, 3.78, 10.44], [6.82, 0.6, 7.2], [9.66, 1.01, 2.03], [2.19, 5.41, 8.13], [8.29, 2.57, 4.15], [5.75, 8.15, 8.58], [7.73, 10.68, 5.04], [1.36, 4.86, 4.38], [5.27, 1.99, 6.16], [7.4, 3.3, 7.15], [0.61, 1.93, 8.95], [4.82, 4.93, 1.29], [0.17, 9.84, 7.47], [0.86, 7.97, 3.81], [9.93, 9.57, 5.19], [1.28, 1.28, 1.04], [6.86, 6.21, 7.23], [6.03, 2.32, 9.06], [9.63, 3.2, 10.75], [0.05, 3.52, 6.82], [5.67, 0.77, 3.62], [7.43, 2.25, 1.75], [5.83, 0.39, 0.99], [3.33, 1.32, 9.54], [3.65, 7.44, 7.03], [8.22, 9.57, 7.99], [9.84, 6.07, 3.62], [7.61, 8.94, 0.1], [9.83, 8.6, 1.61], [1.72, 9.04, 1.06]], "Si": [[4.85, 0.85, 2.19], [3.25, 9.14, 1.43], [9.13, 5.82, 2.24], [1.93, 3.55, 3.65], [7.43, 3.3, 3.01], [7.93, 6.25, 6.01], [5.81, 5.09, 4.4], [3.69, 3.73, 1.19], [9.5, 4.75, 10.34], [0.48, 1.13, 2.42], [6.38, 2.11, 7.47], [0.71, 9.3, 8.87], [0.33, 1.99, 7.35], [8.26, 8.5, 1.57], [2.11, 6.88, 7.48]]}}, "density": {"method": "The volume that VASP's r²SCAN+rVV10 gave after the learned potential's quench.", "known_error": "It was 4% from the measured density (root mean square) in 45 oxide glasses and dense films.", "g_per_cm3": 2.77}, "thermal_conductivity": {"method": "Calculated by the harmonic theory of Allen and Feldman, in r²SCAN+rVV10 without spin, by our plane-wave PAW DFT code. That relaxed the cell's atoms again at its volume, to 0.003 eV/Å, and found its force constants by perturbation theory, at 500 eV and Γ. They were interpolated to 4×4×4 wavevectors, with the long-ranged forces of the Born charges. A mode's diffusivity sums its couplings to the others by the heat flux, and we gave that sum's delta function a Gaussian's standard deviation of 1.4 meV, which is four spacings of the lower half of the modes. The modes have Bose–Einstein statistics, and the structure is frozen at every temperature. Anharmonicity, the long free paths of sound waves, any electrons' heat and a film's interfaces are left out.", "known_error": "It usually reads low, and it failed its check on films. For about 55 bulk oxide glasses at room temperature, it gave a median 0.8 of the measured value, and 0.65 to 1.1 for eight in ten. About a quarter of those were measured as diffusivities, which we multiplied by our own heat capacities. For 19 oxide and nitride films the median was 0.8 too, but that range was 0.5 to 1.6, and it predicted the changes between one laboratory's films no better than assuming none. In–Zn and In–Ga–Zn oxides read 0.45 to 0.75, and no oxide of Hf or Zr could be checked. Other temperatures are nearly unchecked, and the cold values can be much lower still, as Si₃N₄'s was at 100 K.", "at_300_k_w_per_m_k": 1.17, "along_x_y_and_z_at_300_k_w_per_m_k": [1.07, 1.24, 1.19], "by_temperature_w_per_m_k": {"100 K": 0.515, "150 K": 0.763, "200 K": 0.942, "250 K": 1.07, "300 K": 1.17, "400 K": 1.29, "500 K": 1.36, "600 K": 1.41}}, "dielectric_response": {"method": "Perturbation theory in r²SCAN+rVV10 by our DFT code, on a shifted 2×2×2 mesh, with the ions' part from the harmonic modes at Γ. One soft mode can dominate that part in a cell.", "known_error": "These weren't themselves checked against measurements. In 356 oxide cells both constants were a median 2% above those of a method in VASP, whose static constant erred by about 25% against measured oxides. That one was 1.6 to 1.8 times too high for five of nine films with much La or Zr, and only 0.4 to 0.6 of the four highest measured constants, those of Nb₂O₅, SrTa₂O₆, LaLuO₃ and a bismuth borate.", "electronic_dielectric_constant": 2.55, "static_dielectric_constant": 7.13, "mean_born_charges_e": {"Al": 2.73, "Mg": 2.04, "O": -1.72, "Si": 3.16}}, "run_times": ["r²SCAN+rVV10 relaxation, perturbation theory with a field and Allen–Feldman sums in our DFT code (103 atoms): 402 s on 16 vCPUs (AMD EPYC)."]}